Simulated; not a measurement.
{"material": "amorphous Si₁O₀.₄₄N₁.₀₄ on Si₃Ge", "family": "amorphous insulators on silicon, germanium and other cubic channels", "design": {"channel": "Si3Ge", "host": "Si", "guest": null, "share": 0.1, "nitrogen": 0.7}, "what": "one periodic stack of amorphous Si₁O₀.₄₄N₁.₀₄ and Si₃Ge(001), with two interfaces", "formula": "Ge24N70O31Si124", "method": "A stack is periodic, with two abrupt interfaces on Si₃Ge(001), and has no native oxide, interlayer, hydrogen or fixed charge. The insulator has just enough extra anions to take the electrons of the faces' cut bonds. The channel is an unstrained, ordered cell of eight atoms, and not a random alloy. The insulator was melted and quenched between the faces by the learned potential PET-MAD, with every mass set to 25 u, under restraints that keep the channel whole, its back bonds free of anions, the anions apart and the film unpolarised. Then r²SCAN relaxed it for up to about eight steps at one k-point, with the channel's inner planes held, and lined up the two sides by the potentials at their atoms. The insulator's edges are medians over 5 cells of the glass alone, which PET-MAD quenched and r²SCAN relaxed. They are from PBE0 with 1/ε∞ of exact exchange, in one snapshot of PET-MAD's zero-point and 300 K vibrations. The channel's edges are HSE06's at r²SCAN's lattice, with the valence edge raised as spin–orbit coupling raises r²SCAN's. The code is our DFT code, but for the channel's lattice and spin–orbit shift and the glass's ε∞, which are VASP's.", "check_against_measurements": {"summary": "This method failed its check, against internal photoemission from one group on 12 channels and photoemission from seven groups on silicon. Between channels, a change in the insulator's conduction edge over the channel's valence edge was 0.68 eV off (root mean square), where 0.5 was allowed and predicting no change gives 0.70. A change of insulator was 0.69 eV off for electrons, against 0.64, and 0.87 for holes, against 0.92. Without silica, both were about twice as far off as predicting no change. Against internal photoemission, the conduction edges of insulators other than silica lay 0.5 eV too low on silicon, on average, and 0.5 eV too high on germanium. Barriers for holes were 0.7 eV too high on average, and Al₂O₃'s and HfO₂'s on silicon 0.9 to 2.3 eV too high. Nine of the alloy channels weren't compared, SiGe among them. The channel's gap, which the barrier for electrons subtracts, is unchecked, as are the density, the permittivity and the bonds.", "properties": {}}, "caveats": ["The potential feels no long-range field, and it sets where the ions near the interface end up, and so the interface's dipole. Melting eight pairs again in r²SCAN moved their mean barriers by up to 0.7 eV, and the standard errors leave that out.", "A stack has a gap if r²SCAN gives it over 0.3 eV at its one k-point. The others are averaged in, and the mean is unsound if they are the majority.", "By our own rule, a cell is partly crystallised if its cations' strongest Bragg peak is over half a perfect crystal's. Glassy ones have 0.15 to 0.4 of it, and some lie between.", "The hybrid's gaps of these glasses can miss those of real films by about 2 eV either way. Silica's is 9.9 eV against a measured 8.9 (Afanas'ev and Stesmans, 2000)."], "against_photoemission": "This very pair wasn't compared. In the check's Si₀.₅₇Hf₀.₄₃O₁.₂₆N₀.₄₉ on Si, the insulator's conduction edge over the channel's valence edge is 0.38 eV above one group's measured value, and the barrier for holes is 0.60 eV above one group's measured value. Nitrogen moves the valence edge, and this design may miss by another amount.", "this_stack": {"electron_barrier_ev": null, "hole_barrier_ev": null, "r2scan_gap_at_one_k_point_ev": 0.154}, "mean_of_all_stacks": {"electron_barrier_ev": null, "hole_barrier_ev": null, "percent_with_a_gap": 30.0}, "partly_crystallised": false, "strongest_bragg_peak_of_the_cations": 0.148, "mean_atom_of_the_channel_faces": {"bonds_to_insulator_anions": 1.875, "bonds_to_insulator_cations": 0.188, "bonds_along_the_face": 0.125, "share_with_under_four_bonds": 0.062}, "largest_force_left_ev_angstrom": 0.072, "quench_ps": 13.8, "structure_from_learned_potential": {"lattice_angstrom": [[10.99, 0.0, 0.0], [0.0, 10.99, 0.0], [0.0, 0.0, 32.2]], "sites_fractional": [["Si", 0.9819, 0.9692, 0.4238], ["Si", 0.248, 0.264, 0.4247], ["Si", 0.9586, 0.4724, 0.4212], ["Si", 0.2751, 0.7736, 0.4245], ["Si", 0.4703, 0.9836, 0.4332], ["Si", 0.8179, 0.2988, 0.4342], ["Si", 0.4626, 0.4653, 0.4328], ["Si", 0.7913, 0.7532, 0.4259], ["Ge", 0.1147, 0.3737, 0.3817], ["Si", 0.377, 0.1284, 0.3864], ["Ge", 0.1293, 0.8721, 0.3814], ["Si", 0.3881, 0.628, 0.3868], ["Ge", 0.6279, 0.3659, 0.3906], ["Si", 0.8726, 0.1282, 0.3871], ["Ge", 0.6266, 0.8717, 0.3918], ["Si", 0.8745, 0.6204, 0.3779], ["Si", 0.9953, 0.2431, 0.3406], ["Ge", 0.254, 0.0056, 0.3411], ["Si", 0.0018, 0.7483, 0.3395], ["Ge", 0.2528, 0.5051, 0.3428], ["Si", 0.5016, 0.25, 0.3431], ["Ge", 0.7462, 0.0014, 0.3438], ["Si", 0.5079, 0.7506, 0.3431], ["Ge", 0.7395, 0.4954, 0.3407], ["Si", 0.1236, 0.1264, 0.2986], ["Si", 0.3764, 0.3736, 0.2986], ["Si", 0.1236, 0.6264, 0.2986], ["Si", 0.3764, 0.8736, 0.2986], ["Si", 0.6236, 0.1264, 0.2986], ["Si", 0.8764, 0.3736, 0.2986], ["Si", 0.6236, 0.6264, 0.2986], ["Si", 0.8764, 0.8736, 0.2986], ["Si", 0.9986, 0.0014, 0.2569], ["Si", 0.2514, 0.2486, 0.2569], ["Si", 0.9986, 0.5014, 0.2569], ["Si", 0.2514, 0.7486, 0.2569], ["Si", 0.4986, 0.0014, 0.2569], ["Si", 0.7514, 0.2486, 0.2569], ["Si", 0.4986, 0.5014, 0.2569], ["Si", 0.7514, 0.7486, 0.2569], ["Ge", 0.1236, 0.3736, 0.2143], ["Si", 0.3764, 0.1264, 0.2143], ["Ge", 0.1236, 0.8736, 0.2143], ["Si", 0.3764, 0.6264, 0.2143], ["Ge", 0.6236, 0.3736, 0.2143], ["Si", 0.8764, 0.1264, 0.2143], ["Ge", 0.6236, 0.8736, 0.2143], ["Si", 0.8764, 0.6264, 0.2143], ["Si", 0.9986, 0.2486, 0.1707], ["Ge", 0.2514, 0.0014, 0.1707], ["Si", 0.9986, 0.7486, 0.1707], ["Ge", 0.2514, 0.5014, 0.1707], ["Si", 0.4986, 0.2486, 0.1707], ["Ge", 0.7514, 0.0014, 0.1707], ["Si", 0.4986, 0.7486, 0.1707], ["Ge", 0.7514, 0.5014, 0.1707], ["Si", 0.1236, 0.1264, 0.128], ["Si", 0.3764, 0.3736, 0.128], ["Si", 0.1236, 0.6264, 0.128], ["Si", 0.3764, 0.8736, 0.128], ["Si", 0.6236, 0.1264, 0.128], ["Si", 0.8764, 0.3736, 0.128], ["Si", 0.6236, 0.6264, 0.128], ["Si", 0.8764, 0.8736, 0.128], ["Si", 0.0034, 0.0004, 0.0904], ["Si", 0.2584, 0.2498, 0.0811], ["Si", 0.0026, 0.5022, 0.0817], ["Si", 0.2525, 0.7483, 0.0837], ["Si", 0.501, 0.9988, 0.085], ["Si", 0.7595, 0.2474, 0.0875], ["Si", 0.4918, 0.505, 0.0873], ["Si", 0.7537, 0.7475, 0.086], ["Ge", 0.1284, 0.3751, 0.0338], ["Si", 0.3967, 0.126, 0.0373], ["Ge", 0.1179, 0.8803, 0.045], ["Si", 0.3864, 0.6335, 0.0388], ["Ge", 0.6214, 0.3743, 0.0507], ["Si", 0.902, 0.1321, 0.0477], ["Ge", 0.6292, 0.8729, 0.0436], ["Si", 0.8783, 0.6355, 0.0393], ["Si", 0.0262, 0.2186, 0.9922], ["Ge", 0.2392, 0.0152, 0.9997], ["Si", 0.9611, 0.8031, 0.9998], ["Ge", 0.2598, 0.5173, 0.9904], ["Si", 0.5575, 0.2332, 0.9996], ["Ge", 0.7662, 0.0138, 0.008], ["Si", 0.5282, 0.7412, 0.9953], ["Ge", 0.7193, 0.519, 0.0043], ["N", 0.9563, 0.6376, 0.7316], ["O", 0.1611, 0.8621, 0.837], ["O", 0.6173, 0.7748, 0.8339], ["Si", 0.551, 0.569, 0.5352], ["N", 0.2041, 0.5185, 0.5163], ["Si", 0.7723, 0.9585, 0.5514], ["N", 0.7581, 0.373, 0.679], ["N", 0.3357, 0.376, 0.4482], ["N", 0.4534, 0.8322, 0.9646], ["Si", 0.4328, 0.136, 0.7153], ["Si", 0.3987, 0.5233, 0.6135], ["N", 0.616, 0.9569, 0.5546], ["N", 0.4674, 0.367, 0.8839], ["Si", 0.9602, 0.1525, 0.6719], ["N", 0.925, 0.2302, 0.4704], ["Si", 0.4014, 0.2722, 0.6469], ["N", 0.0045, 0.891, 0.9008], ["N", 0.4965, 0.0291, 0.4837], ["N", 0.3492, 0.8895, 0.4498], ["O", 0.2164, 0.6693, 0.454], ["N", 0.2541, 0.3164, 0.6611], ["N", 0.6907, 0.1571, 0.9848], ["N", 0.3166, 0.3426, 0.5433], ["Si", 0.5982, 0.3519, 0.5082], ["N", 0.961, 0.0028, 0.6586], ["N", 0.8619, 0.7734, 0.7984], ["N", 0.8656, 0.9056, 0.9746], ["N", 0.2968, 0.499, 0.9337], ["Si", 0.8015, 0.4632, 0.5577], ["Si", 0.194, 0.8097, 0.6507], ["Si", 0.3777, 0.5737, 0.7952], ["O", 0.5175, 0.0239, 0.7297], ["N", 0.9085, 0.8414, 0.4421], ["Si", 0.1172, 0.6178, 0.4868], ["N", 0.5255, 0.5163, 0.8093], ["Si", 0.6014, 0.9024, 0.715], ["Si", 0.2255, 0.2065, 0.6974], ["N", 0.6532, 0.5068, 0.896], ["N", 0.7056, 0.2514, 0.9081], ["N", 0.2469, 0.595, 0.8433], ["O", 0.7599, 0.0017, 0.9054], ["N", 0.4296, 0.6209, 0.6532], ["Si", 0.8126, 0.9631, 0.6489], ["N", 0.1624, 0.0405, 0.6069], ["N", 0.871, 0.3262, 0.5474], ["Si", 0.1518, 0.4347, 0.6449], ["Si", 0.7857, 0.2548, 0.9543], ["O", 0.5451, 0.7943, 0.607], ["N", 0.2422, 0.9547, 0.9397], ["N", 0.735, 0.5983, 0.7811], ["N", 0.2491, 0.7452, 0.914], ["Si", 0.3697, 0.9356, 0.5026], ["Si", 0.3639, 0.8521, 0.925], ["N", 0.5057, 0.2578, 0.6882], ["Si", 0.2829, 0.2958, 0.7861], ["Si", 0.9132, 0.9139, 0.7828], ["N", 0.8488, 0.9463, 0.5975], ["Si", 0.2045, 0.4433, 0.5649], ["Si", 0.7046, 0.7504, 0.7937], ["Si", 0.0488, 0.1526, 0.4862], ["O", 0.5197, 0.3276, 0.9612], ["N", 0.6531, 0.4554, 0.5424], ["N", 0.7115, 0.3007, 0.4769], ["Si", 0.3056, 0.0385, 0.6293], ["O", 0.8122, 0.4761, 0.607], ["N", 0.3822, 0.7484, 0.8084], ["N", 0.1282, 0.2948, 0.8034], ["O", 0.0065, 0.8896, 0.7443], ["Si", 0.8576, 0.1141, 0.8087], ["N", 0.3771, 0.6197, 0.7419], ["Si", 0.4561, 0.777, 0.6455], ["Si", 0.1798, 0.2343, 0.8497], ["O", 0.8585, 0.1801, 0.7082], ["Si", 0.0679, 0.966, 0.8581], ["Si", 0.6328, 0.4877, 0.7687], ["N", 0.7578, 0.0943, 0.5222], ["O", 0.5389, 0.1123, 0.8739], ["N", 0.5156, 0.7858, 0.6943], ["Si", 0.9694, 0.8628, 0.4955], ["Si", 0.8903, 0.619, 0.7809], ["O", 0.7367, 0.4029, 0.9616], ["Si", 0.0155, 0.5024, 0.7102], ["N", 0.3369, 0.2003, 0.9168], ["N", 0.0944, 0.3731, 0.591], ["N", 0.4861, 0.4779, 0.491], ["Si", 0.6152, 0.368, 0.7023], ["N", 0.2435, 0.524, 0.6097], ["Si", 0.3254, 0.4269, 0.4991], ["Si", 0.5343, 0.8241, 0.5573], ["O", 0.0156, 0.5347, 0.4632], ["N", 0.1468, 0.1379, 0.9724], ["N", 0.9236, 0.2382, 0.6267], ["Si", 0.5295, 0.5094, 0.8626], ["Si", 0.8439, 0.8821, 0.9205], ["O", 0.4339, 0.8805, 0.8807], ["Si", 0.3029, 0.6141, 0.8927], ["Si", 0.8201, 0.3161, 0.725], ["Si", 0.687, 0.116, 0.8833], ["O", 0.0739, 0.8137, 0.6232], ["O", 0.0601, 0.7518, 0.9653], ["N", 0.6241, 0.6297, 0.9728], ["N", 0.461, 0.6399, 0.8828], ["Si", 0.596, 0.0805, 0.522], ["O", 0.7394, 0.1207, 0.8372], ["O", 0.1876, 0.3475, 0.8836], ["N", 0.9966, 0.4563, 0.6602], ["N", 0.9686, 0.0085, 0.8215], ["O", 0.9585, 0.5069, 0.8079], ["O", 0.6529, 0.8368, 0.7571], ["O", 0.8466, 0.5908, 0.5361], ["Si", 0.1496, 0.0432, 0.5539], ["N", 0.3121, 0.2104, 0.743], ["O", 0.7523, 0.6694, 0.4659], ["N", 0.3979, 0.8315, 0.5369], ["O", 0.4423, 0.5786, 0.5683], ["N", 0.4581, 0.3762, 0.6119], ["O", 0.818, 0.024, 0.7697], ["N", 0.6998, 0.945, 0.6784], ["N", 0.6202, 0.7055, 0.5335], ["Si", 0.2088, 0.1074, 0.9241], ["N", 0.9323, 0.2483, 0.9544], ["Si", 0.314, 0.359, 0.911], ["Si", 0.4277, 0.2683, 0.5713], ["N", 0.0607, 0.1673, 0.5399], ["Si", 0.475, 0.7696, 0.8492], ["N", 0.7742, 0.749, 0.9101], ["O", 0.1703, 0.1981, 0.4614], ["O", 0.8964, 0.2555, 0.8037], ["Si", 0.4827, 0.6309, 0.7044], ["N", 0.1739, 0.7532, 0.697], ["O", 0.2605, 0.0273, 0.5212], ["Si", 0.7668, 0.7029, 0.5158], ["N", 0.9515, 0.3877, 0.7402], ["N", 0.3952, 0.1545, 0.6071], ["O", 0.0464, 0.9317, 0.554], ["N", 0.5379, 0.2284, 0.5347], ["N", 0.1588, 0.6971, 0.7714], ["N", 0.8327, 0.8426, 0.5213], ["N", 0.1357, 0.1022, 0.8761], ["Si", 0.8677, 0.3859, 0.642], ["Si", 0.061, 0.7567, 0.7355], ["N", 0.6849, 0.3422, 0.7524], ["O", 0.3222, 0.4349, 0.7835], ["N", 0.3208, 0.0908, 0.6794], ["Si", 0.9929, 0.2678, 0.5771], ["Si", 0.6124, 0.3716, 0.9219], ["Si", 0.4291, 0.2085, 0.8711], ["Si", 0.0141, 0.9469, 0.6081], ["Si", 0.2332, 0.6289, 0.7276], ["Si", 0.6778, 0.6443, 0.9221], ["N", 0.3272, 0.8717, 0.6358], ["O", 0.0532, 0.7405, 0.5045], ["N", 0.5746, 0.5128, 0.7181], ["N", 0.3295, 0.2155, 0.8306], ["Si", 0.125, 0.8288, 0.9281], ["N", 0.0299, 0.9994, 0.4748], ["Si", 0.9918, 0.3659, 0.7911], ["N", 0.1687, 0.5082, 0.7045], ["Si", 0.2271, 0.7373, 0.8177], ["Si", 0.8196, 0.2306, 0.5093], ["O", 0.0836, 0.1805, 0.6983]]}, "structure_after_r2scan": {"lattice_angstrom": [[10.99, 0.0, 0.0], [0.0, 10.99, 0.0], [0.0, 0.0, 32.2]], "sites_fractional": [["Si", 0.9733, 0.9692, 0.4267], ["Si", 0.2417, 0.2663, 0.4254], ["Si", 0.9531, 0.4763, 0.4226], ["Si", 0.2693, 0.7733, 0.4257], ["Si", 0.4631, 0.9848, 0.4341], ["Si", 0.8164, 0.3044, 0.4366], ["Si", 0.4552, 0.469, 0.4344], ["Si", 0.7842, 0.7554, 0.428], ["Ge", 0.1087, 0.3767, 0.3826], ["Si", 0.3714, 0.1293, 0.3875], ["Ge", 0.1238, 0.8738, 0.3823], ["Si", 0.3834, 0.6295, 0.3858], ["Ge", 0.6197, 0.3705, 0.3895], ["Si", 0.8692, 0.1292, 0.3863], ["Ge", 0.6206, 0.8729, 0.3932], ["Si", 0.8707, 0.6246, 0.3796], ["Si", 0.9942, 0.2433, 0.3405], ["Ge", 0.252, 0.0046, 0.3413], ["Si", 0.9995, 0.7478, 0.3401], ["Ge", 0.2504, 0.5031, 0.3429], ["Si", 0.4983, 0.2474, 0.3435], ["Ge", 0.7445, 0.9993, 0.3443], ["Si", 0.5067, 0.751, 0.343], ["Ge", 0.7416, 0.4965, 0.3409], ["Si", 0.1236, 0.1264, 0.2986], ["Si", 0.3764, 0.3736, 0.2986], ["Si", 0.1236, 0.6264, 0.2986], ["Si", 0.3764, 0.8736, 0.2986], ["Si", 0.6236, 0.1264, 0.2986], ["Si", 0.8764, 0.3736, 0.2986], ["Si", 0.6236, 0.6264, 0.2986], ["Si", 0.8764, 0.8736, 0.2986], ["Si", 0.9986, 0.0014, 0.2569], ["Si", 0.2514, 0.2486, 0.2569], ["Si", 0.9986, 0.5014, 0.2569], ["Si", 0.2514, 0.7486, 0.2569], ["Si", 0.4986, 0.0014, 0.2569], ["Si", 0.7514, 0.2486, 0.2569], ["Si", 0.4986, 0.5014, 0.2569], ["Si", 0.7514, 0.7486, 0.2569], ["Ge", 0.1236, 0.3736, 0.2143], ["Si", 0.3764, 0.1264, 0.2143], ["Ge", 0.1236, 0.8736, 0.2143], ["Si", 0.3764, 0.6264, 0.2143], ["Ge", 0.6236, 0.3736, 0.2143], ["Si", 0.8764, 0.1264, 0.2143], ["Ge", 0.6236, 0.8736, 0.2143], ["Si", 0.8764, 0.6264, 0.2143], ["Si", 0.9986, 0.2486, 0.1707], ["Ge", 0.2514, 0.0014, 0.1707], ["Si", 0.9986, 0.7486, 0.1707], ["Ge", 0.2514, 0.5014, 0.1707], ["Si", 0.4986, 0.2486, 0.1707], ["Ge", 0.7514, 0.0014, 0.1707], ["Si", 0.4986, 0.7486, 0.1707], ["Ge", 0.7514, 0.5014, 0.1707], ["Si", 0.1236, 0.1264, 0.128], ["Si", 0.3764, 0.3736, 0.128], ["Si", 0.1236, 0.6264, 0.128], ["Si", 0.3764, 0.8736, 0.128], ["Si", 0.6236, 0.1264, 0.128], ["Si", 0.8764, 0.3736, 0.128], ["Si", 0.6236, 0.6264, 0.128], ["Si", 0.8764, 0.8736, 0.128], ["Si", 0.0036, 0.9996, 0.0907], ["Si", 0.2571, 0.2476, 0.0818], ["Si", 0.0026, 0.4998, 0.0828], ["Si", 0.2512, 0.7469, 0.0839], ["Si", 0.5005, 0.9969, 0.0857], ["Si", 0.7589, 0.2467, 0.0879], ["Si", 0.4906, 0.5049, 0.0871], ["Si", 0.7528, 0.7462, 0.0867], ["Ge", 0.121, 0.3652, 0.0353], ["Si", 0.3906, 0.1194, 0.038], ["Ge", 0.1113, 0.8731, 0.0454], ["Si", 0.3858, 0.6342, 0.0382], ["Ge", 0.6156, 0.3674, 0.0514], ["Si", 0.8965, 0.1267, 0.0482], ["Ge", 0.6254, 0.8684, 0.0442], ["Si", 0.8724, 0.6262, 0.0409], ["Si", 0.0181, 0.2102, 0.9932], ["Ge", 0.2311, 0.0079, 0.0011], ["Si", 0.9511, 0.7926, 0.002], ["Ge", 0.2624, 0.4984, 0.9941], ["Si", 0.5508, 0.2253, 0.001], ["Ge", 0.7615, 0.0074, 0.0092], ["Si", 0.5297, 0.7383, 0.9945], ["Ge", 0.7137, 0.5084, 0.0053], ["N", 0.9405, 0.6253, 0.7327], ["O", 0.1487, 0.8493, 0.8371], ["O", 0.5901, 0.7457, 0.8345], ["Si", 0.5436, 0.5717, 0.5361], ["N", 0.1971, 0.5203, 0.5174], ["Si", 0.7637, 0.9607, 0.5528], ["N", 0.7499, 0.3608, 0.679], ["N", 0.3297, 0.3786, 0.4487], ["N", 0.47, 0.834, 0.9615], ["Si", 0.4235, 0.13, 0.7152], ["Si", 0.3898, 0.5196, 0.6131], ["N", 0.6079, 0.9594, 0.5554], ["N", 0.4569, 0.3503, 0.8855], ["Si", 0.9535, 0.1456, 0.6726], ["N", 0.9183, 0.2336, 0.4715], ["Si", 0.3909, 0.2671, 0.6466], ["N", 0.0, 0.8789, 0.9039], ["N", 0.4893, 0.0297, 0.4846], ["N", 0.3436, 0.8887, 0.4508], ["O", 0.2096, 0.6679, 0.4542], ["N", 0.2447, 0.3121, 0.661], ["N", 0.6847, 0.1509, 0.9871], ["N", 0.3071, 0.3425, 0.5437], ["Si", 0.5917, 0.3541, 0.5093], ["N", 0.9555, 0.9948, 0.6607], ["N", 0.844, 0.7603, 0.8004], ["N", 0.8567, 0.8949, 0.9765], ["N", 0.2792, 0.476, 0.9381], ["Si", 0.7935, 0.4646, 0.5591], ["Si", 0.1819, 0.7986, 0.6517], ["Si", 0.382, 0.5581, 0.7887], ["O", 0.5072, 0.017, 0.7299], ["N", 0.8991, 0.8451, 0.4443], ["Si", 0.1111, 0.6195, 0.488], ["N", 0.5162, 0.494, 0.8086], ["Si", 0.5926, 0.894, 0.7168], ["Si", 0.2167, 0.2052, 0.698], ["N", 0.6353, 0.4985, 0.8968], ["N", 0.694, 0.2391, 0.9096], ["N", 0.1696, 0.6055, 0.8607], ["O", 0.7528, 0.9911, 0.9075], ["N", 0.426, 0.617, 0.6519], ["Si", 0.806, 0.9568, 0.6511], ["N", 0.1502, 0.0342, 0.6064], ["N", 0.8625, 0.3273, 0.5485], ["Si", 0.1423, 0.431, 0.6462], ["Si", 0.7775, 0.2469, 0.9549], ["O", 0.5357, 0.7997, 0.6084], ["N", 0.2371, 0.9439, 0.9419], ["N", 0.7213, 0.5849, 0.7821], ["N", 0.2481, 0.7274, 0.9282], ["Si", 0.3623, 0.937, 0.5036], ["Si", 0.3594, 0.8388, 0.9278], ["N", 0.4969, 0.2489, 0.6874], ["Si", 0.2705, 0.2897, 0.7876], ["Si", 0.8989, 0.9001, 0.7851], ["N", 0.8411, 0.9494, 0.599], ["Si", 0.1943, 0.4431, 0.5657], ["Si", 0.6872, 0.7354, 0.7955], ["Si", 0.0426, 0.1563, 0.487], ["O", 0.5116, 0.3196, 0.9629], ["N", 0.6453, 0.4578, 0.5434], ["N", 0.7053, 0.305, 0.4777], ["Si", 0.2941, 0.0329, 0.6296], ["O", 0.8018, 0.4727, 0.6086], ["N", 0.3514, 0.6992, 0.8121], ["N", 0.1161, 0.282, 0.8044], ["O", 0.9951, 0.8747, 0.7477], ["Si", 0.8453, 0.1006, 0.8104], ["N", 0.3694, 0.6048, 0.7384], ["Si", 0.4468, 0.7747, 0.6464], ["Si", 0.1684, 0.2193, 0.8502], ["O", 0.85, 0.1677, 0.7086], ["Si", 0.0585, 0.9503, 0.8594], ["Si", 0.6252, 0.472, 0.7683], ["N", 0.7499, 0.0963, 0.5232], ["O", 0.5274, 0.0961, 0.8761], ["N", 0.5081, 0.7782, 0.6951], ["Si", 0.9689, 0.8694, 0.5019], ["Si", 0.8754, 0.6063, 0.782], ["O", 0.7296, 0.3952, 0.9616], ["Si", 0.0031, 0.4915, 0.7113], ["N", 0.3269, 0.1856, 0.9179], ["N", 0.0843, 0.3724, 0.5915], ["N", 0.4787, 0.4809, 0.4918], ["Si", 0.6073, 0.3568, 0.7015], ["N", 0.2345, 0.5216, 0.6109], ["Si", 0.3177, 0.4285, 0.5002], ["Si", 0.5257, 0.8269, 0.5585], ["O", 0.0077, 0.5366, 0.4652], ["N", 0.138, 0.1277, 0.9736], ["N", 0.9169, 0.2322, 0.6273], ["Si", 0.5104, 0.4916, 0.863], ["Si", 0.8392, 0.8715, 0.9219], ["O", 0.4072, 0.8533, 0.8792], ["Si", 0.2697, 0.5998, 0.8986], ["Si", 0.8109, 0.3028, 0.7249], ["Si", 0.6762, 0.1026, 0.8848], ["O", 0.0634, 0.8089, 0.6233], ["O", 0.0451, 0.7369, 0.9675], ["N", 0.6242, 0.6221, 0.974], ["N", 0.4256, 0.609, 0.8827], ["Si", 0.5887, 0.0824, 0.5227], ["O", 0.726, 0.1084, 0.8385], ["O", 0.1752, 0.3313, 0.8847], ["N", 0.9863, 0.4491, 0.661], ["N", 0.953, 0.9934, 0.8247], ["O", 0.9423, 0.493, 0.8088], ["O", 0.6347, 0.8272, 0.7604], ["O", 0.839, 0.5934, 0.5384], ["Si", 0.1396, 0.0425, 0.5537], ["N", 0.3055, 0.211, 0.7434], ["O", 0.7447, 0.6711, 0.4677], ["N", 0.3892, 0.8338, 0.5383], ["O", 0.4329, 0.5773, 0.5683], ["N", 0.4479, 0.372, 0.612], ["O", 0.8059, 0.0113, 0.7714], ["N", 0.6961, 0.9355, 0.6817], ["N", 0.6128, 0.7081, 0.5354], ["Si", 0.199, 0.0938, 0.9251], ["N", 0.924, 0.2398, 0.9554], ["Si", 0.3004, 0.3417, 0.9122], ["Si", 0.4174, 0.2655, 0.5714], ["N", 0.051, 0.1668, 0.5406], ["Si", 0.4483, 0.7368, 0.8508], ["N", 0.7703, 0.7384, 0.9104], ["O", 0.164, 0.2027, 0.4624], ["O", 0.8846, 0.2421, 0.8056], ["Si", 0.4789, 0.6218, 0.7023], ["N", 0.1598, 0.7412, 0.6981], ["O", 0.2522, 0.0284, 0.5216], ["Si", 0.7596, 0.7053, 0.5176], ["N", 0.9406, 0.375, 0.7411], ["N", 0.3825, 0.15, 0.6067], ["O", 0.0364, 0.9289, 0.5521], ["N", 0.53, 0.2299, 0.535], ["N", 0.1447, 0.6791, 0.7724], ["N", 0.826, 0.8446, 0.5234], ["N", 0.1273, 0.0871, 0.8771], ["Si", 0.8588, 0.3793, 0.6424], ["Si", 0.0468, 0.742, 0.737], ["N", 0.6751, 0.328, 0.752], ["O", 0.2953, 0.436, 0.7903], ["N", 0.3098, 0.0876, 0.6798], ["Si", 0.9837, 0.2664, 0.578], ["Si", 0.6009, 0.3606, 0.9224], ["Si", 0.4184, 0.1932, 0.8722], ["Si", 0.0057, 0.944, 0.6098], ["Si", 0.2213, 0.6181, 0.7281], ["Si", 0.6792, 0.6305, 0.9232], ["N", 0.3145, 0.8666, 0.6381], ["O", 0.0492, 0.7425, 0.5055], ["N", 0.568, 0.502, 0.7179], ["N", 0.3194, 0.2059, 0.8314], ["Si", 0.1186, 0.8131, 0.932], ["N", 0.0241, 0.003, 0.4762], ["Si", 0.9782, 0.3529, 0.7921], ["N", 0.157, 0.4968, 0.7053], ["Si", 0.1939, 0.7072, 0.8228], ["Si", 0.8121, 0.2323, 0.5104], ["O", 0.0754, 0.177, 0.6994]]}, "definitions": "The barrier for holes is the channel's valence edge less the insulator's, and that for electrons is the insulator's conduction edge less the channel's. By our own rule, the glass's valence edge passes over one filled level for every 20 anions, which in oxides usually puts it 0.2 to 0.7 eV under the highest, and with nitrogen can put it further. Its conduction edge passes over up to as many empty levels that are spread over fewer than ten atoms.", "notes_on_the_results": {"why_null": "Most of this design's stacks have no gap, so charge can cross their interfaces and pin the line-up. The mean barriers are left null, as are those of each stack with no gap."}, "run_times": ["r²SCAN and HSE06 on the channel's crystal in our DFT code (8 atoms): 120 s on 16 vCPUs (Intel Xeon).", "melt, quench and vibrations of the glass with PET-MAD, 6 runs (129 atoms): 2,822 to 3,154 s each on 4 vCPUs (AMD EPYC).", "r²SCAN relaxation of the glass in our DFT code, 5 runs (129 atoms): 83 to 142 s each on 16 vCPUs (AMD EPYC, Intel Xeon).", "levels of the glass in our DFT code, once with HSE06 and twice with dielectric-dependent PBE0, 5 runs (129 atoms): 141 to 441 s each on 16 vCPUs (AMD EPYC, Intel Xeon).", "r²SCAN relaxation of the glass in our DFT code, with no result: 363 s on 16 vCPUs (Intel Xeon).", "melt and quench of the insulator on the channel with PET-MAD, 10 runs (249 atoms): 1,221 to 1,538 s each on 16 vCPUs (AMD EPYC).", "r²SCAN relaxation of the stack in our DFT code, 10 runs (249 atoms): 135 to 434 s each on 16 vCPUs (AMD EPYC, Intel Xeon)."]}